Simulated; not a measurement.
{"formula": "FeTe2", "space_group": "Pnnm", "property": "pair of antisites", "of": {"defect": "Fe and Te on each other's sites", "charge": 0}, "method": {"name": "r²SCAN supercell, relaxed in a fixed cell", "program": "dft", "known_error": "It wasn't checked against measurement; in our tests larger cells changed it by up to 0.52 eV, and may change it by more where the two atoms aren't neighbours or leave their sites."}, "notes": ["Two nearby atoms of unlike elements, from among Fe and Te, were exchanged in a supercell of 72 atoms that repeats every 12.2 Å, and all atoms were relaxed in the fixed cell.", "Only the neutral defect was calculated, though in a crystal with a gap a charged one may cost less.", "The values leave out spin–orbit coupling."], "caution": "The crystal's structure or ground state is in some doubt; see the notes after the results.", "structure": {"cell": {"a": 5.246, "b": 6.246, "c": 3.88}, "sites": [["Fe", "2a", 0, 0, 0], ["Te", "4g", 0.2241, 0.363, 0]], "relaxed_in": "r²SCAN", "starting_structure": "a calculated one from the Materials Project"}, "values": {"energy_to_exchange_two_nearby_atoms_eV": 5.85}, "ground_state": {"method": "r²SCAN", "program": "dft", "energy_above_hull_meV_per_atom": 25, "magnetic_order": "none"}, "notes_on_the_results": {"notes": ["The cheapest pair that stays exchanged is Fe–Te (4.35 Å), whose exchange takes 5.85 eV.", "The mean distance to the atoms that were nearest to each site goes from 2.56 to 2.89 Å with Te on Fe's site (6 Te) and from 2.56 to 2.56 Å with Fe on Te's site (3 Fe).", "The exchanged atoms' moments: Fe +3.4 μB, against +0.0 on its own site. Each is counted in a sphere whose size follows the atom's shortest bond, so part of a change can come from that. It has a moment of 4.00 μB. The crystal's gap in r²SCAN is 0.43 eV, and the swap leaves no level deep in it, and no free electrons or holes.", "A learned potential (PET-OMat) gave DFT its first guesses, and found no other low minimum by pushing the atoms around this pair, leaving aside any in which it goes back. Also relaxed: Fe–Te (4.15 Å), 0.09 eV higher; Fe–Te (4.64 Å), 0.21 eV higher; Fe–Te (4.66 Å), 0.35 eV higher. Fe–Te (2.57 Å) and Fe–Te (2.55 Å) don't count, since on relaxing one of the two atoms goes back to its own site. But the exchange of Fe–Te (2.57 Å) then leaves another defect, with an atom of Fe 2.6 Å from the nearest Fe site. That takes only about 2.6 eV, on the relaxation's k-points and with no further check, so the crystal may disorder more easily than its swap suggests.", "The remaining notes are on the crystal's structure and ground state.", "In r²SCAN, a gap as narrow as this crystal's is often half the real one, or less."]}, "run_times": {"this_property": ["The learned potential PET-OMat, relaxations of a supercell with an antisite pair, 2 runs (72 atoms): 23 s (2 defect positions) and 26 s (4 defect positions) on 16 vCPUs.", "r²SCAN relaxation in a fixed cell, 13 runs (72 atoms, 9 k-points): from 1.9 min (4 steps) to 12 min (spin-polarised, 10 steps) on 16 vCPUs, summing to 67 min.", "r²SCAN single point, 9 runs (72 atoms, spin-polarised): from 2.8 min (9 k-points) to 10 min (3×3×3 k-mesh) on 16 vCPUs (Intel Xeon), summing to 40 min.", "r²SCAN single point, 2 runs (6 atoms): 9 s (108 k-points) and 15 s (324 k-points) on 4 vCPUs (Intel Xeon).", "Together these used 29 vCPU-hours.", "Its runs, timed or not, include those on the perfect crystal."]}}